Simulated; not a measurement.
{"formula": "LaMnRuP2", "space_group": "I-4m2", "property": "magnetic moments under pressure", "method": {"name": "r²SCAN, from cells of slightly less and more volume with the shape and atoms relaxed, at 0 K", "program": "dft", "known_error": "In our tests of r²SCAN on three strongly magnetic metals, the net moment's fall with pressure was within 12% of the measured one in two of them, but three times too small in YFe₂, and in 29 crystals whose d ln m/d ln V was 1 or more, another meta-GGA found no magnetic order in half, and typically differed by a factor of two in the rest."}, "notes": ["The remaining notes are on the crystal's structure and ground state.", "r²SCAN can give a metal moments that are too large, or that the real one lacks, and can choose the wrong order."], "values": {"log_moment_slope_with_log_volume": 0.99, "hydrostatic_bulk_modulus_GPa": 110}, "structure": {"cell": {"a": 3.877, "c": 11.778}, "sites": [["La", "2a", 0, 0, 0], ["Mn", "2c", 0, 0.5, 0.25], ["Ru", "2d", 0, 0.5, 0.75], ["P", "4e", 0, 0, 0.362]], "relaxed_in": "r²SCAN", "starting_structure": "a calculated one from the Open Quantum Materials Database"}, "ground_state": {"method": "r²SCAN", "program": "dft", "energy_above_hull_meV_per_atom": 70, "magnetic_order": "antiferromagnetic"}, "notes_on_the_results": {"notes": ["With 2% less and more volume (steps of 0.02 in ln V), and the shape and atoms relaxed, in the same magnetic order, the pressure changes by +2.26 and −2.13 GPa, which is a bulk modulus of 110 GPa. Each 1% of volume changes a by 0.20% and c by 0.61%.", "The integral of the spin density's size, which is 0.75 μB per atom, changes by −2.09% when squeezed and by +1.88% when stretched, so d ln m/d ln V is 0.99."]}, "run_times": {"this_property": ["r²SCAN relaxation in a fixed cell, 8 runs (10 atoms, 504 k-points, spin-polarised): from 30 s (2 steps) to 3.7 min (3 steps) on 16 vCPUs (Intel Xeon), summing to 8.9 min."]}}